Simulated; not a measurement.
{"formula": "AgMo2SbO8", "space_group": "I-4", "property": "refractive index and optical absorption", "method": {"name": "r²SCAN by independent particles, moved to HSE06's gap, without excitons, local fields, phonons or spin–orbit coupling", "program": "dft", "known_error": "In our tests on 54 crystals with direct gaps over 1.2 eV, it missed the refractive index measured below the gap by 3% on average, while Abbe numbers were about a quarter too high, and absorption near the edge was often only half the measured."}, "notes": ["If p, d or f levels of Sb form a band edge, spin–orbit coupling mixes them, which can brighten a weak or forbidden transition, though not one that parity forbids, and can shrink the spread between polarisations.", "The onsets share the error of HSE06's gap. In our tests on 25 oxides of early transition metals to which it gave 2 to 4 eV, HSE06 missed the measured gap, mostly an edge of absorption, by 0.4 eV on average, and was usually too wide.", "Coordinates of k are in the reciprocal axes of the conventional cell.", "The remaining notes are on the crystal's structure and ground state.", "r²SCAN puts Cu's and Ag's filled d levels too high, so such a compound's gap is typically 0.8 to 1.5 eV too narrow, and can close."], "caution": "Some of these results are doubtful; see the notes after them.", "structure": {"cell": {"a": 5.225, "c": 11.365}, "sites": [["Ag", "2a", 0, 0, 0], ["Mo", "2b", 0, 0, 0.5], ["Mo", "2c", 0, 0.5, 0.25], ["Sb", "2d", 0, 0.5, 0.75], ["O", "8g", 0.1454, 0.2414, 0.5887], ["O", "8g", 0.1626, 0.7421, 0.1685]], "relaxed_in": "r²SCAN", "starting_structure": "a calculated one from the Open Quantum Materials Database"}, "values": {"refractive_index_at_long_wavelengths": 2.47, "electronic_permittivity": 6.1, "refractive_index_at_589_nm": 2.63, "refractive_index_at_589_nm_by_polarisation": {"across c": 2.69, "along c": 2.48}, "birefringence_at_long_wavelengths": 0.152, "birefringence_at_589_nm": 0.21, "abbe_number": 11, "onset_of_direct_absorption_at_1_per_μm_eV": 3.26, "onset_above_band_gap_eV": 0.5, "onset_of_direct_absorption_at_10_per_μm_eV": 3.38, "direct_absorption_at_589_nm_per_μm": 0, "efficiency_of_an_ideal_solar_cell_0.5_μm_thick_by_direct_absorption_percent": 2.0}, "ground_state": {"method": "r²SCAN", "program": "dft", "energy_above_hull_meV_per_atom": 71, "magnetic_order": "none"}, "notes_on_the_results": {"notes": ["Every transition is moved up by 1.04 eV, which makes the least direct gap 3.26 eV, as in HSE06. The band gap in HSE06 is 2.77 eV, and without phonons nothing is absorbed between the two.", "The transition across r²SCAN's least direct gap, at a point near k = (0.05, 0.48, 0), is weak: its Kane energy 2|p|²/m is 0.22 eV, as a mean over polarisations (0.31 across c and 0.02 along c). The first transition at that point whose mean Kane energy is 1 eV or more lies 0.56 eV higher.", "Some polarisation reaches 1 per μm at 3.26 eV, and at 3.39 eV all of them do, a spread of 0.13 eV. By axis, it is first reached at 3.26 eV across c and 3.39 eV along c.", "Up to 10 eV, the mean ε₂, smoothed by 0.1 eV, has 5 peaks, of which the lowest in energy and the most prominent are 6.9 at 3.8 eV, 6.5 at 4.5 eV, 6.4 at 6.7 eV and 6.6 at 8.3 eV.", "Sunlight (AM1.5G) offers 3.4 mA/cm² above the band gap of 2.77 eV, of which a film 500 nm thick on a mirror, with no reflection at its front, absorbs 0.9 by direct transitions. With only the radiative loss of a perfect absorber with that gap, a film's efficiency would be 2.0%. With so indirect a gap a real film also absorbs with a phonon's help, as silicon does, and could be far more efficient.", "Spin–orbit coupling, which is left out, narrows the least direct gap by 0.17 eV, and may move the onsets by as much."]}, "run_times": {"this_property": ["HSE06 single point with band energies (12 atoms, 75 k-points, bands at 8 k-points): 21 s on 16 vCPUs (AMD EPYC).", "r²SCAN single point with independent-particle optics (12 atoms, 128 k-points, 100 bands, k·p interpolation between the k-points): 48 s on 4 vCPUs (AMD EPYC).", "r²SCAN single point with independent-particle optics (12 atoms, 128 k-points, 1 k-point for the optics, 28 empty bands): 12 s on 4 vCPUs (AMD EPYC).", "Together these used 9.6 vCPU-minutes."]}}